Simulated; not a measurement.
{"formula": "Y3CoC4", "space_group": "Immm", "property": "plasma frequency and Fermi velocity", "method": {"name": "r²SCAN", "program": "The DFT code and BoltzTraP2 26.3.1", "known_error": "In our tests on 28 metals, its plasma frequencies missed the measured ones by 13% in the median and were mostly too high, most of all in the magnets Fe and FeSn, at 1.7 and 2.6 times the measured."}, "notes": ["BoltzTraP2 interpolated the bands from 648 irreducible k-points. The sums over the Fermi surface are at 300 K, without spin–orbit coupling, averaged over magnetic domains. The plasma frequency is Drude's, unscreened. All electrons are taken to have one mean free path λ, which isn't calculated. Correlations that make electrons heavier are left out.", "These are the figures of the magnetic order that is given, and can change much with that order.", "The remaining notes are on the crystal's structure and ground state.", "r²SCAN puts the magnetic metals Cr, Fe and Co too low in energy beside many of their compounds, so one that has been made can seem unstable, most of all where that element is among its competing phases."], "caution": "The crystal's structure or ground state is in some doubt; see the notes after the results.", "values": {"plasma_frequency_eV": 2.15, "rms_fermi_velocity_1e5_m_per_s": 2.72, "resistivity_times_mean_free_path_1e-16_ohm_m2": 30.7, "lowest_plasma_frequency_eV": 1.23, "highest_plasma_frequency_eV": 2.52, "resistivity_times_mean_free_path_along_best_axis_1e-16_ohm_m2": 22.9, "resistivity_times_mean_free_path_along_worst_axis_1e-16_ohm_m2": 83.3}, "structure": {"cell": {"a": 3.646, "b": 4.664, "c": 13.023}, "sites": [["Y", "2a", 0, 0, 0], ["Y", "4j", 0.5, 0, 0.3179], ["Co", "2c", 0.5, 0.5, 0], ["C", "8l", 0, 0.3488, 0.3725]], "relaxed_in": "r²SCAN", "starting_structure": "a calculated one from the Alexandria database"}, "ground_state": {"method": "r²SCAN", "program": "dft", "energy_above_hull_meV_per_atom": 113, "magnetic_order": "antiferromagnetic"}, "notes_on_the_results": {"notes": ["The plasma frequency is 2.52 eV along a, 2.45 along b and 1.23 along c, with a root mean square of 2.15. On their own k-mesh, these sums have 0.33 states per eV and atom at the Fermi level.", "The resistivity times λ is 22.9 × 10⁻¹⁶ Ω m² along b, 23.7 along a and 83.3 along c, with a harmonic mean of 30.7.", "The remaining notes are on the crystal's structure and ground state.", "Only some starts reach its moments, and DFT often gives such a metal moments that the real one lacks, so this one's may not be real."]}, "run_times": {"this_property": ["r²SCAN single point with band energies, 5 runs (16 atoms, 432 k-points, spin-polarised): from 47 s (bands at 320 k-points) to 69 s (bands at 648 k-points) on 16 vCPUs (Intel Xeon), summing to 4.8 min.", "BoltzTraP2, band interpolation and Boltzmann transport, 3 runs (16 atoms, 12 bands): from 4 s (111 irreducible k-points) to 4 s (648 irreducible k-points) on 4 vCPUs (AMD EPYC), summing to 12 s.", "Together these used 78 vCPU-minutes."]}}